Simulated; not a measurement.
{"formula": "Ba2In5P5", "space_group": "Pnma", "property": "point defect", "of": {"defect": "Si on P's site", "site": ["P", "4c", 0.3025, 0.25, 0.1249]}, "method": {"name": "HSE06 supercell at one k-point, with the atoms held where r²SCAN+rVV10 left them after a search in PBEsol, and corrected for its size", "program": "VASP 6.6.1, with our DFT code for the band gap and the permittivities, and pydefect 0.10.1 for the correction"}, "notes": ["Charges from +1 to −1 were calculated, in a supercell of 144 atoms whose images lie 12.5 Å apart. There, at one mean-value k-point, away from Γ, VASP relaxed twelve defect structures with PBEsol, and then, with r²SCAN+rVV10, the best at each charge that the defect held. A relaxation stops, often at its first step in the second functional, once it is predicted to gain under 4 meV more in the first or 8 meV in the second, and that gain is counted. One that runs out of steps may have up to 50 meV left. The size correction (after Kumagai and Oba) uses a static permittivity of 18 to 22 by axis. Of three sites it is on the one that is lowest at a charge of −1, by 0.25 and 0.52 eV in PBEsol. Its other charges were started only there, and on another site its levels may differ. Of the five sites that P has, only three were calculated.", "Only the nearest neighbours are listed, so longer bonds may be left out.", "A shallow level's depth isn't the hybrid's own, since the model takes its mass and permittivity from the study in r²SCAN."], "caution": "Some of these results are doubtful; see the notes after them.", "values": {"host_band_gap_eV": 0.86, "stable_charges": [0, -1], "transition_levels": [{"charges": "0/-1", "above_valence_band_eV": 0.03, "below_conduction_band_eV": 0.83, "kind": "shallow acceptor"}]}, "structure": {"cell": {"a": 17.316, "b": 4.17, "c": 17.519}, "sites": [["Ba", "4c", 0.0196, 0.25, 0.1216], ["Ba", "4c", 0.0415, 0.25, 0.63], ["In", "4c", 0.1576, 0.25, 0.3102], ["In", "4c", 0.1717, 0.25, 0.9412], ["In", "4c", 0.2897, 0.25, 0.6258], ["In", "4c", 0.3134, 0.25, 0.2767], ["In", "4c", 0.3298, 0.25, 0.9725], ["P", "4c", 0.084, 0.25, 0.4412], ["P", "4c", 0.1046, 0.25, 0.8088], ["P", "4c", 0.3025, 0.25, 0.1249], ["P", "4c", 0.3849, 0.25, 0.5116], ["P", "4c", 0.3917, 0.25, 0.7353]], "relaxed_in": "r²SCAN+rVV10", "starting_structure": "a measured one from the Crystallography Open Database"}, "ground_state": {"method": "r²SCAN+rVV10", "program": "our DFT code", "energy_above_hull_meV_per_atom": 0, "magnetic_order": "none"}, "notes_on_the_results": {"notes": ["VASP then ran HSE06 on two of the defect's structures and on the perfect cell, with the atoms held. Those are the states that were stable in r²SCAN or might become so, and the hybrid hasn't tested any other charge. The valence-band top is the perfect cell's highest level, moved by r²SCAN's step from its k-point to the true top, and the gap of 0.9 eV is HSE06's by our DFT code.", "As the Fermi level rises through the gap, the defect's charge goes from 0 to −1. (0/−1) is shallow: no deeper state of its hole was found, and a hydrogen-like model with a calculated band mass of 0.74 free-electron masses binds it by roughly 0.025 eV. No positive state was found to be stable in the gap.", "Counting from the valence-band top, the study from r²SCAN+rVV10's energies, in the same gap, has (0/−1) shallow, about 0.025 eV from the valence-band top by a hydrogen-like model.", "At a charge of −1, it has 4 In at 2.61 to 2.66 Å, where P had 4 In at 2.63 to 2.71 Å.", "In HSE06 some of the charge is in a band at a charge of 0, so that state is left out.", "These further numbers aren't settled. A state at a charge of 0 isn't counted, since some of the charge is in a band. If it is counted, then by HSE06's own states, at 0 and −1, (0/−1) lies 0.02 eV above the valence-band top. The energy of so spread a hole depends on the cell. At its one k-point, the perfect crystal's highest filled level lies 0.12 eV below the valence-band top, and the hole gains up to 0.03 eV by exchange with itself.", "The remaining notes are on the crystal's structure and ground state.", "At its size, the gap in r²SCAN+rVV10 is typically 20 to 40% too narrow, by our tests, and can be under half the real one."], "on_the_method": {"known_error": "Only two deep acceptors' levels were checked, which were 0.06 and 0.13 eV deeper than measured."}}, "run_times": {"this_property": ["Our DFT code, r²SCAN single point (48 atoms, 8 k-points): 37 s on 4 vCPUs (AMD EPYC).", "Our DFT code, r²SCAN single point (48 atoms, 40 k-points): 25 s on 16 vCPUs (AMD EPYC).", "Our DFT code, r²SCAN single point with band energies, 2 runs (48 atoms, 24 k-points): 30 s (bands at 5 k-points) and 77 s (bands at 68 k-points) on 16 vCPUs (AMD EPYC).", "Our DFT code, HSE06 single point with band energies (48 atoms, 5 k-points, bands at 1 k-point): 4.8 min on 32 vCPUs (AMD EPYC).", "Our DFT code, r²SCAN single point with band energies (48 atoms, 24 k-points, bands at 4 k-points): 43 s on 4 vCPUs (Intel Xeon 6975P-C).", "Our DFT code, r²SCAN DFPT Γ-point phonons, permittivity and Born charges with their ground state (48 atoms, 40 k-points, further k-points of its own for the field's response): 27 min on 16 vCPUs (AMD EPYC).", "pydefect, finite-size charge corrections, 13 runs: 2 to 3 s each on 4 vCPUs, summing to 30 s.", "Its runs, timed or not, include those on the perfect crystal, and the semilocal search for the defect's structures."]}}